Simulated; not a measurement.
{"formula": "TiCoRuAl", "space_group": "F-43m", "property": "Seebeck coefficient against doping and temperature", "of": {"carriers": "electrons"}, "method": {"name": "Boltzmann equation at a constant relaxation time, on HSE06's bands with spin–orbit coupling", "program": "The DFT code and BoltzTraP2 26.3.1", "known_error": "In our tests on five undoped semimetals at 300 K, it had the wrong sign in two, and missed the measured coefficients by 8 to 79 μV/K, while it gave another, Fe₂VAl, a false gap of about 1 eV. In later tests with the DFT code on ScAs and WSi₂, whose bands overlap by over 1 eV, it had the right signs, and missed their small coefficients by up to 7 μV/K. In our tests on 16 doped crystals with gaps under 1 eV in r²SCAN, it missed 66 measured coefficients by 20 μV/K in the median, and nine in ten by under 70. Our tests had bands that were fitted to HSE06's levels at fewer k-points."}, "notes": ["In an intermetallic compound of a transition metal, HSE06 can make the gap far too wide.", "Each mass is that of one parabolic band with as many electrons and the same conductivity or Seebeck coefficient. Those are of the electrons alone, and count the undoped crystal's own among them.", "While one sign of carrier conducts, the coefficient depends on how the relaxation time changes with energy, and not on its length. The second set of values has scattering in proportion to the density of states, which in doped crystals missed measurements by more, nearly always falling short, and sometimes had the wrong sign.", "Doping only moves the Fermi level in the static crystal's bands, which is crude at 10²¹ per cm³. Phonon drag and polarons are left out, and whether the crystal can be so doped or so heated isn't calculated.", "The remaining notes are on the crystal's structure and ground state.", "In an intermetallic compound, boride, carbide or silicide of a transition metal, the gap in r²SCAN can be too wide as well as too narrow."], "caution": "Some of these results are doubtful; see the notes after them.", "values": {"net_doping_per_cm3": [1e+18, 1e+19, 1e+20, 1e+21], "seebeck_coefficient_microvolt_per_K": {"300 K": [-664, -466, -269, -89], "600 K": [-716, -535, -337, -146], "900 K": [-35, -493, -377, -185]}, "seebeck_coefficient_with_scattering_by_density_of_states_microvolt_per_K": {"300 K": [-641, -443, -246, -70], "600 K": [-586, -507, -310, -118], "900 K": [376, -185, -340, -150]}, "conductivity_over_relaxation_time_1e18_per_ohm_m_s": {"300 K": [0.048, 0.48, 4.8, 43], "600 K": [0.043, 0.42, 4.2, 38], "900 K": [0.2, 0.41, 3.6, 34]}, "undoped_seebeck_coefficient_microvolt_per_K": {"600 K": 108, "900 K": 95}, "undoped_seebeck_coefficient_with_scattering_by_density_of_states_microvolt_per_K": {"600 K": 604, "900 K": 410}, "undoped_conductivity_over_relaxation_time_1e18_per_ohm_m_s": {"600 K": 0.0087, "900 K": 0.2}, "undoped_carriers_of_each_sign_per_cm3": {"600 K": 8.1e+16, "900 K": 2.1e+18}, "fermi_level_above_the_conduction_band_bottom_eV": {"300 K": [-0.14, -0.08, -0.02, 0.08], "600 K": [-0.33, -0.21, -0.09, 0.06], "900 K": [-0.47, -0.36, -0.18, 0.02]}, "conductivity_mass_in_electron_masses": {"300 K": [0.58, 0.58, 0.59, 0.66], "600 K": [0.67, 0.67, 0.67, 0.73], "900 K": [0.77, 0.77, 0.77, 0.84]}, "seebeck_mass_in_electron_masses": {"300 K": [3.8, 3.7, 3.7, 3.2], "600 K": [3.2, 3.2, 3.2, 2.9], "900 K": [2.9, 2.9, 2.9, 2.8]}, "highest_power_factor_over_relaxation_time_1e10_W_per_m_K2_s": {"300 K": 45, "600 K": 84, "900 K": 110}, "doping_at_that_power_factor_per_cm3": {"300 K": 4e+20, "600 K": 7e+20, "900 K": 1e+21}, "seebeck_coefficient_at_that_power_factor_microvolt_per_K": {"300 K": -165, "600 K": -173, "900 K": -185}, "gap_of_these_bands_eV": 0.8}, "structure": {"cell": {"a": 5.917}, "sites": [["Ti", "4a", 0, 0, 0], ["Co", "4c", 0.25, 0.25, 0.25], ["Ru", "4d", 0.75, 0.75, 0.75], ["Al", "4b", 0.5, 0.5, 0.5]], "relaxed_in": "r²SCAN", "starting_structure": "a calculated one, made by putting other elements into a structure from the Materials Project or the Crystallography Open Database and relaxing it with the learned potential PET-OMat"}, "ground_state": {"method": "r²SCAN", "program": "dft", "energy_above_hull_meV_per_atom": 0, "magnetic_order": "none"}, "notes_on_the_results": {"notes": ["HSE06's levels were calculated at every k-point. A rough fit to them, from r²SCAN's bands, served only to choose the first of those k-points.", "The bands have a gap of 0.80 eV, against a gap of 0.14 eV in r²SCAN with spin–orbit coupling.", "Within 0.3 eV of their bottom, the conduction bands have minima at Γ (one valley, shared by 2 bands).", "The sums count the calculated bands' states within 1.2 eV of the band edges, with BoltzTraP2's limit on the Fermi function's argument (fd._FD_XMAX) set to 60. For the second set, our script finds the mean squared velocity at each energy in bins of 0.005 meV, on up to eight randomly shifted k-meshes.", "BoltzTraP2 interpolated the bands from 207 k-points that symmetry leaves distinct, and misses further points near the edges by about 1 meV. As a check, the sums were repeated with those further points in the interpolation, with other random shifts. That changes the given tables of Seebeck coefficients and conductivities by 1% or less, with a coefficient's size taken as at least 86 μV/K and at most 500.", "The undoped crystal's own electrons and holes change the coefficient by 10 μV/K or more up to 10¹⁸ per cm³ at 600 K and up to 10¹⁹ at 900 K, and the second set's often at heavier doping and lower temperature too. Those values hang on the gap, and on giving electrons and holes the same relaxation time.", "The undoped values hang on the gap, and the coefficient above all on the assumption that electrons and holes have the same relaxation time. At 600 K they hold only for a perfect crystal, since a real one's defects can outnumber so few carriers. At 300 K so few carriers cross the gap that they aren't given.", "The highest power factor is sought among the dopings of 10¹⁷ to 10²¹ per cm³ that give the coefficient the carriers' own sign, and leave the Fermi level within 0.5 eV of the gap. At 900 K it is still rising at one of those limits."]}, "run_times": {"this_property": ["r²SCAN+SOC single point with band energies, 8 runs (4 atoms, 7×7×7 k-mesh): from 7 s (bands at 10 k-points) to 14 s (bands at 83 k-points) on 4 vCPUs (AMD EPYC), summing to 73 s.", "Gaussian-process model of a hybrid's correction to the bands, 4 runs: 2 to 3 s each on 4 vCPUs, summing to 9 s.", "HSE06+SOC single point with band energies, 3 runs (4 atoms, 5×5×5 k-mesh, light settings): from 17 s (bands at 20 k-points) to 36 s (bands at 28 k-points) on 16 vCPUs (AMD EPYC), summing to 80 s.", "HSE06+SOC single point with band energies, 2 runs (4 atoms, 5×5×5 k-mesh, light settings): 1.9 min (bands at 5 k-points) and 16 min (bands at 249 k-points) on 16 vCPUs (Intel Xeon).", "BoltzTraP2, band interpolation and Boltzmann transport, 2 runs (4 atoms, 12 bands): 59 s (235 irreducible k-points) and 69 s (207 irreducible k-points) on 4 vCPUs (AMD EPYC).", "BoltzTraP2, band interpolation and search for valleys (4 atoms, 12 bands, 207 irreducible k-points): 51 s on 4 vCPUs (AMD EPYC).", "Together these used 5.4 vCPU-hours."]}}